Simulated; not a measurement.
{"formula": "Y6MgNi2", "space_group": "Immm", "property": "electric field gradients and quadrupole couplings", "method": {"name": "r²SCAN", "program": "our DFT code", "known_error": "In our tests on 74 crystals, 83 quadrupole couplings of various elements lay typically 10% from the measured ones, and within 25% four times in five, though small ones can be far off."}, "notes": ["The gradients are for atoms at rest. Vzz is the tensor's principal value of largest size. A coupling is the size of eQVzz/h, for the isotope's tabulated quadrupole moment Q (Stone, IAEA, INDC(NDS)-0833, 2021). A site's number counts its element's sites in the structure's order."], "caution": "Some of these results are doubtful; see the notes after them.", "structure": {"cell": {"a": 9.448, "b": 9.772, "c": 10.106}, "sites": [["Y", "8l", 0, 0.2021, 0.2334], ["Y", "8m", 0.309, 0, 0.3225], ["Y", "8n", 0.2885, 0.1824, 0], ["Mg", "2a", 0, 0, 0], ["Mg", "2c", 0.5, 0.5, 0], ["Ni", "4g", 0, 0.3454, 0], ["Ni", "4j", 0.5, 0, 0.1168]], "relaxed_in": "r²SCAN", "starting_structure": "a calculated one from the Alexandria database"}, "values": {"sites": {"Y1": {"Vzz_1e21_V_per_m2": -2.82, "asymmetry": 0.71}, "Y2": {"Vzz_1e21_V_per_m2": 0.6, "asymmetry": 0.45}, "Y3": {"Vzz_1e21_V_per_m2": -6.79, "asymmetry": 0.17}, "Mg1": {"Vzz_1e21_V_per_m2": -0.93, "asymmetry": 0.34, "Vzz_axis": "along a", "isotope": "25Mg", "quadrupole_coupling_size_MHz": 4.47, "highest_NQR_line_MHz": 1.31}, "Mg2": {"Vzz_1e21_V_per_m2": 0.3, "asymmetry": 0.03, "Vzz_axis": "along c", "isotope": "25Mg", "quadrupole_coupling_size_MHz": 1.45, "highest_NQR_line_MHz": 0.434}, "Ni1": {"Vzz_1e21_V_per_m2": 6.64, "asymmetry": 0.47, "isotope": "61Ni", "quadrupole_coupling_size_MHz": 26.0, "highest_NQR_line_MHz": 13.5}, "Ni2": {"Vzz_1e21_V_per_m2": -4.22, "asymmetry": 0.69, "isotope": "61Ni", "quadrupole_coupling_size_MHz": 16.5, "highest_NQR_line_MHz": 8.9}}}, "ground_state": {"method": "r²SCAN", "program": "our DFT code", "energy_above_hull_meV_per_atom": 15, "magnetic_order": "none"}, "notes_on_the_results": {"notes": ["The gradient at Ni1 and Ni2 is less sure than the known error says. In our repeats of gradients over 0.3 × 10²¹ V/m² that passed our other checks, our DFT code's and VASP's sizes differed by over a quarter at 17 of 48 sites of Ni and 12 of 44 of Ir, against 4% of all others.", "At Y1, Y2, Y3, Ni1 and Ni2, a coarser mesh of k-points may change the gradient by up to a quarter, or by 0.04 × 10²¹ V/m² where it is small."]}, "run_times": {"this_property": ["Our DFT code, r²SCAN single point with electric field gradients, 2 runs (18 atoms): 19 s (192 k-points) and 28 s (500 k-points) on 16 vCPUs (AMD EPYC)."]}}